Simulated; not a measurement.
{"step": "CN* → C* + N*", "face": "Ir(111)", "about": "Part of a network of reactions for the thermal atomic layer deposition of Ir on itself. The slab was cut from the crystal at rev-vdW-DF2's lattice (a = 3.859 Å), and is 11.1 Å thick, with its lowest 67% of atoms held. In rev-vdW-DF2's tests of this slab with Cl, CO and an adatom, a finer k-mesh than the energies' moved an energy of adsorption by up to 0.02 eV (1.0%), a wider cell (where the site was the same) by 0.05 eV (2.3%), and more held layers by 0.06 eV (2.9%), where the percentages are of those energies' mean size.", "method": "Plane-wave PAW DFT in our DFT code. rev-vdW-DF2 made the structures and vibrations, from starts that learned potentials proposed, and r²SCAN+rVV10, optB88-vdW and RPBE are single points on those structures. optB88-vdW is close kin to rev-vdW-DF2, so their agreement shows little, and RPBE has no dispersion, so it binds large fragments too weakly. A star marks what is adsorbed. Each fragment is alone in its cell on a clean face, where a film that grows is crowded and rough. Energies are electronic, with no zero-point energy unless they say so. The slab is Ir96, with its lowest 64 atoms held, in a cell of 1.03 nm² by 27.5 Å, with a dipole correction. Its k-mesh is 2×2 shifted for structures and 3×3 shifted for energies, which are extrapolated from a Gaussian smearing of 0.2 eV. Each energy had a search for lower electronic states. rev-vdW-DF2's also tested for a magnet, and the other methods have spin only where it found one. Wavenumbers are with the slab held still, so by the reduced mass the stretch of a bond to one of its atoms is too low, by up to about half where that atom is much the lighter. Reactants and products are each at their lowest found, and apart, from runs that aren't among those timed here. Atoms count as bonded within 1.22 times the sum of their covalent radii plus 0.1 Å, and hollows of different stacking aren't told apart.", "search": "The learned potential PET-MAD began 18 scans and 40 guesses with the bonds half made, and refined the lowest, which it also tried at 24 other places. Another learned potential climbed from 32 copies of the lowest tops. DFT tried 2 of the lowest paths, and a lower one may exist. Moves between sites and conformers are taken to be faster than the step. One calculator jumped between all these structures, which is the likely cause of any warning on its trajectory's energy.", "known_errors": ["Against 15 barriers of small molecules on Ru, Rh, Ir and NiAl, derived from measurements (three are those of functionals that match molecular beams, one of them RPBE), the mean absolute error was 0.41 eV (46% of the mean size) in rev-vdW-DF2, 0.50 (55%) in r²SCAN+rVV10, 0.35 (39%) in optB88-vdW and 0.16 (18%) in RPBE. On average rev-vdW-DF2 put the 7 from the gas 0.56 eV (77%) too low, the 5 splittings on the surface 0.29 eV (31%) too low and the 3 recombinations 0.28 eV (22%) too high. In rev-vdW-DF2, 29 differences between them of over 0.2 eV (0.87 on average) were 58% off, and 86% had the right sign. So rev-vdW-DF2 missed our pass mark (0.2 eV and 25%, with differences under 50% off and 85% right in sign). RPBE met it. Trends between faces are barely tested. No measured case had a halogen, a precursor or a large ligand, or was on Mo or a silicide.", "A random 162 steps were searched again on PET-MAD alone, about three times as hard and from another seed. In rev-vdW-DF2 its top was over 0.1 eV lower (about 14% of a typical barrier) in 24, and that much higher in 11. Only 10 of the lower ones were converged saddles that lead to the products, and those were at most 0.5 eV lower.", "As a test of the program alone, VASP made r²SCAN+rVV10 single points on the same structures for 1099 steps of smaller fragments without spin. Its barriers differed from our DFT code's by a mean 0.004 eV (0.6% of their mean size), and by at most 0.03."], "outcome": "The top is a saddle that was converged on DFT's forces, with a negative curvature along its mode. DFT relaxations from its two sides gave the structures before and after it. Those could stop at 0.05 eV/Å, so either may be a shelf and no true minimum.", "top_above_the_reactants_eV": {"rev-vdW-DF2": 1.51, "r²SCAN+rVV10": 1.57, "optB88-vdW": 1.66, "RPBE": 1.68, "range": "0.17 eV, 11% of their mean size (0.15 eV without RPBE)"}, "reaction_energy_eV": {"rev-vdW-DF2": -0.52, "r²SCAN+rVV10": -0.6, "optB88-vdW": -0.37, "RPBE": -0.28, "range": "0.32 eV, 72% of their mean size (0.23 eV without RPBE)", "signs": "agree"}, "rates": {"about": "By transition-state theory, at kT/h over the highest in free energy of the top and the two sides, with no tunnelling, diffusion or count of equivalent paths. Where two fragments meet, a constant is per site, and is to be multiplied by both coverages. The adsorbate's atoms vibrate harmonically on a rigid slab, with imaginary modes and those under 50 cm⁻¹ raised to that, which understates the entropy of what is loosely bound.", "°C": [200, 300, 400], "forward": {"rev-vdW-DF2_zero_point_change_to_the_top_eV": -0.07, "rev-vdW-DF2_prefactor_over_the_top_at_300_°C_per_s": "1.6e+12", "log10_rate_constant_per_s": {"rev-vdW-DF2": [-3.1, -0.4, 1.5], "r²SCAN+rVV10": [-3.8, -1.0, 1.0], "optB88-vdW": [-4.7, -1.8, 0.3], "RPBE": [-4.9, -1.9, 0.2], "range": [1.8, 1.5, 1.3], "range_without_RPBE": [1.6, 1.4, 1.2]}}, "backward": {"rev-vdW-DF2_zero_point_change_to_the_top_eV": -0.06, "rev-vdW-DF2_prefactor_over_the_top_at_300_°C_per_s": "1.9e+13", "log10_rate_constant_per_s": {"rev-vdW-DF2": [-7.8, -4.0, -1.4], "r²SCAN+rVV10": [-9.3, -5.3, -2.5], "optB88-vdW": [-7.7, -4.0, -1.4], "RPBE": [-7.0, -3.4, -0.8], "range": [2.3, 1.9, 1.7], "range_without_RPBE": [1.6, 1.3, 1.1]}}}, "in_rev-vdW-DF2": {"apart": {"CN*": "C to 2 Ir; N to 1 Ir", "C*": "C to 3 Ir", "N*": "N to 3 Ir"}, "along_the_path": {"before": {"eV_against_the_top_on_the_structures_mesh": -1.45, "parting_C1–N2_Å": 1.21, "bonded": "C to 2 Ir; N to 1 Ir"}, "top": {"eV_against_the_top_on_the_structures_mesh": 0.0, "parting_C1–N2_Å": 1.79, "bonded": "C to 3 Ir; N to 3 Ir"}, "after": {"eV_against_the_top_on_the_structures_mesh": -0.37, "parting_C1–N2_Å": 2.28, "bonded": "C to 3 Ir; N to 3 Ir"}}, "at_the_top": {"bonds_to_the_slab_Å": {"C1–Ir(s)": [1.94, 1.99, 2.0], "N2–Ir(s)": [1.97, 2.13, 2.16]}, "own_bonds_Å": {"C1–N2": 1.79}, "bader_charge_e": -0.93, "bader_charges_e": {"C1": -0.29, "N2": -0.64}, "work_function_eV": {"clean": 5.75, "with_it": 5.81}, "d_band_centre_of_the_bonded_atoms_when_clean_eV": -2.13, "largest_move_of_a_slab_atom_Å": 0.17, "wavenumbers_cm-1": "444i 222 356 468 498 519", "structure_Å": "C1 0.00 0.00 1.16; N2 -0.04 -1.77 1.38; Ir(s) -1.49 -0.85 0.13; Ir(s) 1.45 -0.86 0.12; Ir(s) -0.02 1.61 0.07; Ir(s) -0.01 -3.26 0.09"}}, "run_times": ["a search for a fragment's poses with the learned potential PET-MAD (98 atoms): 152 s on 16 vCPUs (AMD EPYC).", "a search for a step's saddles with the learned potential PET-MAD (98 atoms): 748 s on 16 vCPUs (AMD EPYC).", "rev-vdW-DF2 search for a saddle and its ends in our DFT code, with the learned potential PET-MAD choosing the steps (98 atoms): 1,390 s on 16 vCPUs (AMD EPYC).", "rev-vdW-DF2 relaxation of a slab in our DFT code (96 atoms): 58 s on 16 vCPUs (AMD EPYC).", "rev-vdW-DF2 single point on a slab in our DFT code, with a search for lower electronic states, 3 runs (96 to 98 atoms): 30 to 521 s each on 16 vCPUs (AMD EPYC).", "r²SCAN+rVV10 single point on a slab in our DFT code, with a search for lower electronic states, 2 runs (96 to 98 atoms): 206 to 274 s each on 16 vCPUs (AMD EPYC).", "optB88-vdW single point on a slab in our DFT code, with a search for lower electronic states, 2 runs (96 to 98 atoms): 52 to 97 s each on 16 vCPUs (AMD EPYC).", "RPBE single point on a slab in our DFT code, with a search for lower electronic states, 2 runs (96 to 98 atoms): 39 to 78 s each on 16 vCPUs (AMD EPYC).", "searches for saddles and their ends with a learned potential, and not DFT (98 atoms): 7 s on one shared H100.", "rev-vdW-DF2 force constants of an adsorbate by finite differences in our DFT code (98 atoms): 398 s on 16 vCPUs (AMD EPYC)."]}